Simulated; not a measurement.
{"series": "Responses to fields and strains: GaN with 6 Sr on cation sites and 6 X on cation sites, in a cell of 48 formula units, stress-free", "what_changes": "the element X", "about": "These values are gathered from the members' own records, and the series may have further members that aren't given here. A pair of members is compared in the methods that have both. The methods disagree on it if two put it in opposite orders, each by more than any stated margin, and it's otherwise too close to tell if one is within that margin. Signs are counted likewise. A percentage is null where the mean size is within the margin. Agreement between methods doesn't show that they're right.", "quantities": [{"quantity": "the wurtzite phase's static permittivity along c", "methods_and_checks": ["DFT, for one domain at 0 K, from structures that the learned potential PET-MAD proposed. Each functional has its own relaxations. Against measurements, the static permittivity of stress-free cells in r²SCAN+rVV10 had errors of +0 to +1% (2 values) in GaN."], "members": [{"member": "Ti", "r²SCAN+rVV10": 13.47, "r²SCAN": 13.61, "PBEsol": 14.41, "LDA": 13.94, "HSE06": 13.13}, {"member": "Zr", "r²SCAN+rVV10": 13.48, "r²SCAN": 13.61, "PBEsol": 14.34, "LDA": 13.88, "HSE06": 13.14}, {"member": "Hf", "r²SCAN+rVV10": 12.87, "r²SCAN": 13.0, "PBEsol": 13.72, "LDA": 13.26, "HSE06": 12.59}, {"member": "Ge", "note": "Its own record lists a doubt. In PBEsol the wurtzite phase's gap is under 0.6 eV, where a functional's error in the gap can weigh heavily on the responses.", "r²SCAN+rVV10": 11.89, "r²SCAN": 11.96, "PBEsol": 12.77, "LDA": 12.27, "HSE06": 11.4}, {"member": "Sn", "note": "Its own record lists a doubt. In r²SCAN+rVV10, r²SCAN and LDA the wurtzite phase's gap is under 0.6 eV, where a functional's error in the gap can weigh heavily on the responses.", "r²SCAN+rVV10": 12.42, "r²SCAN": 12.56, "LDA": 12.94, "HSE06": 11.95}], "agreement": {"margin": 0.05, "all methods": {"on_each_member's_sign": {"agree": 5, "disagree": 0}, "on_each_pair's_order": {"agree": 9, "disagree": 0, "too_close_to_tell": 1}}, "r²SCAN against r²SCAN+rVV10": {"on_each_member's_sign": {"agree": 5, "disagree": 0}, "on_each_pair's_order": {"agree": 9, "disagree": 0, "too_close_to_tell": 1}, "mean_difference": 0.122, "mean_absolute_difference_as_percent_of_the_mean_size": 1.0, "mean_absolute_difference_in_changes_between_members_as_percent_of_their_mean_size": 3.5}, "LDA against r²SCAN+rVV10": {"on_each_member's_sign": {"agree": 5, "disagree": 0}, "on_each_pair's_order": {"agree": 9, "disagree": 0, "too_close_to_tell": 1}, "mean_difference": 0.432, "mean_absolute_difference_as_percent_of_the_mean_size": 3.4, "mean_absolute_difference_in_changes_between_members_as_percent_of_their_mean_size": 8.5}, "HSE06 against r²SCAN+rVV10": {"on_each_member's_sign": {"agree": 5, "disagree": 0}, "on_each_pair's_order": {"agree": 9, "disagree": 0, "too_close_to_tell": 1}, "mean_difference": -0.384, "mean_absolute_difference_as_percent_of_the_mean_size": 3.0, "mean_absolute_difference_in_changes_between_members_as_percent_of_their_mean_size": 13.0}, "PBEsol against r²SCAN+rVV10": {"on_each_member's_sign": {"agree": 4, "disagree": 0}, "on_each_pair's_order": {"agree": 5, "disagree": 0, "too_close_to_tell": 1}, "mean_difference": 0.882, "mean_absolute_difference_as_percent_of_the_mean_size": 6.8, "mean_absolute_difference_in_changes_between_members_as_percent_of_their_mean_size": 5.4}}}, {"quantity": "the wurtzite phase's e33, in C/m²", "methods_and_checks": ["DFT, for one domain at 0 K, from structures that the learned potential PET-MAD proposed. Each functional has its own relaxations. This quantity wasn't checked against measurements in GaN."], "members": [{"member": "Ti", "r²SCAN+rVV10": 0.87, "r²SCAN": 0.81, "PBEsol": 0.88, "LDA": 0.95, "HSE06": 0.84}, {"member": "Zr", "r²SCAN+rVV10": 0.97, "r²SCAN": 0.9, "PBEsol": 0.98, "LDA": 1.06, "HSE06": 0.94}, {"member": "Hf", "r²SCAN+rVV10": 0.94, "r²SCAN": 0.87, "PBEsol": 0.95, "LDA": 1.01, "HSE06": 0.92}, {"member": "Ge", "note": "Its own record lists a doubt. In PBEsol the wurtzite phase's gap is under 0.6 eV, where a functional's error in the gap can weigh heavily on the responses.", "r²SCAN+rVV10": 0.72, "r²SCAN": 0.63, "PBEsol": 0.72, "LDA": 0.8, "HSE06": 0.65}, {"member": "Sn", "note": "Its own record lists a doubt. In r²SCAN+rVV10, r²SCAN and LDA the wurtzite phase's gap is under 0.6 eV, where a functional's error in the gap can weigh heavily on the responses.", "r²SCAN+rVV10": 0.78, "r²SCAN": 0.71, "LDA": 0.83, "HSE06": 0.77}], "agreement": {"margin": 0.015, "all methods": {"on_each_member's_sign": {"agree": 5, "disagree": 0}, "on_each_pair's_order": {"agree": 10, "disagree": 0}}, "r²SCAN against r²SCAN+rVV10": {"on_each_member's_sign": {"agree": 5, "disagree": 0}, "on_each_pair's_order": {"agree": 10, "disagree": 0}, "mean_difference": -0.072, "mean_absolute_difference_as_percent_of_the_mean_size": 8.4, "mean_absolute_difference_in_changes_between_members_as_percent_of_their_mean_size": 9.1}, "LDA against r²SCAN+rVV10": {"on_each_member's_sign": {"agree": 5, "disagree": 0}, "on_each_pair's_order": {"agree": 10, "disagree": 0}, "mean_difference": 0.074, "mean_absolute_difference_as_percent_of_the_mean_size": 8.6, "mean_absolute_difference_in_changes_between_members_as_percent_of_their_mean_size": 13.6}, "HSE06 against r²SCAN+rVV10": {"on_each_member's_sign": {"agree": 5, "disagree": 0}, "on_each_pair's_order": {"agree": 10, "disagree": 0}, "mean_difference": -0.032, "mean_absolute_difference_as_percent_of_the_mean_size": 3.7, "mean_absolute_difference_in_changes_between_members_as_percent_of_their_mean_size": 19.7}, "PBEsol against r²SCAN+rVV10": {"on_each_member's_sign": {"agree": 4, "disagree": 0}, "on_each_pair's_order": {"agree": 6, "disagree": 0}, "mean_difference": 0.0075, "mean_absolute_difference_as_percent_of_the_mean_size": 0.9, "mean_absolute_difference_in_changes_between_members_as_percent_of_their_mean_size": 3.7}}}, {"quantity": "the wurtzite phase's d33 with its plane clamped, in pm/V", "methods_and_checks": ["DFT, for one domain at 0 K, from structures that the learned potential PET-MAD proposed. Each functional has its own relaxations. This quantity wasn't checked against measurements in GaN."], "members": [{"member": "Ti", "r²SCAN+rVV10": 3.15, "r²SCAN": 2.97, "PBEsol": 3.39, "LDA": 3.39, "HSE06": 3.06}, {"member": "Zr", "r²SCAN+rVV10": 3.85, "r²SCAN": 3.6, "PBEsol": 4.09, "LDA": 4.15, "HSE06": 3.73}, {"member": "Hf", "r²SCAN+rVV10": 3.65, "r²SCAN": 3.42, "PBEsol": 3.87, "LDA": 3.89, "HSE06": 3.58}, {"member": "Ge", "note": "Its own record lists a doubt. In PBEsol the wurtzite phase's gap is under 0.6 eV, where a functional's error in the gap can weigh heavily on the responses.", "r²SCAN+rVV10": 2.42, "r²SCAN": 2.16, "PBEsol": 2.57, "LDA": 2.65, "HSE06": 2.17}, {"member": "Sn", "note": "Its own record lists a doubt. In r²SCAN+rVV10, r²SCAN and LDA the wurtzite phase's gap is under 0.6 eV, where a functional's error in the gap can weigh heavily on the responses.", "r²SCAN+rVV10": 2.79, "r²SCAN": 2.61, "LDA": 2.94, "HSE06": 2.77}], "agreement": {"margin": 0.05, "all methods": {"on_each_member's_sign": {"agree": 5, "disagree": 0}, "on_each_pair's_order": {"agree": 10, "disagree": 0}}, "r²SCAN against r²SCAN+rVV10": {"on_each_member's_sign": {"agree": 5, "disagree": 0}, "on_each_pair's_order": {"agree": 10, "disagree": 0}, "mean_difference": -0.22, "mean_absolute_difference_as_percent_of_the_mean_size": 6.9, "mean_absolute_difference_in_changes_between_members_as_percent_of_their_mean_size": 6.2}, "LDA against r²SCAN+rVV10": {"on_each_member's_sign": {"agree": 5, "disagree": 0}, "on_each_pair's_order": {"agree": 10, "disagree": 0}, "mean_difference": 0.232, "mean_absolute_difference_as_percent_of_the_mean_size": 7.3, "mean_absolute_difference_in_changes_between_members_as_percent_of_their_mean_size": 8.3}, "HSE06 against r²SCAN+rVV10": {"on_each_member's_sign": {"agree": 5, "disagree": 0}, "on_each_pair's_order": {"agree": 10, "disagree": 0}, "mean_difference": -0.11, "mean_absolute_difference_as_percent_of_the_mean_size": 3.5, "mean_absolute_difference_in_changes_between_members_as_percent_of_their_mean_size": 13.7}, "PBEsol against r²SCAN+rVV10": {"on_each_member's_sign": {"agree": 4, "disagree": 0}, "on_each_pair's_order": {"agree": 6, "disagree": 0}, "mean_difference": 0.213, "mean_absolute_difference_as_percent_of_the_mean_size": 6.5, "mean_absolute_difference_in_changes_between_members_as_percent_of_their_mean_size": 6.1}}}, {"quantity": "the wurtzite phase's thickness coupling kt², in %", "methods_and_checks": ["DFT, for one domain at 0 K, from structures that the learned potential PET-MAD proposed. Each functional has its own relaxations. This quantity wasn't checked against measurements in GaN."], "members": [{"member": "Ti", "r²SCAN+rVV10": 2.3, "r²SCAN": 2.0, "PBEsol": 2.3, "LDA": 2.5, "HSE06": 2.2}, {"member": "Zr", "r²SCAN+rVV10": 3.0, "r²SCAN": 2.6, "PBEsol": 3.1, "LDA": 3.4, "HSE06": 2.9}, {"member": "Hf", "r²SCAN+rVV10": 2.9, "r²SCAN": 2.5, "PBEsol": 2.9, "LDA": 3.2, "HSE06": 2.9}, {"member": "Ge", "note": "Its own record lists a doubt. In PBEsol the wurtzite phase's gap is under 0.6 eV, where a functional's error in the gap can weigh heavily on the responses.", "r²SCAN+rVV10": 1.6, "r²SCAN": 1.3, "PBEsol": 1.6, "LDA": 1.9, "HSE06": 1.4}, {"member": "Sn", "note": "Its own record lists a doubt. In r²SCAN+rVV10, r²SCAN and LDA the wurtzite phase's gap is under 0.6 eV, where a functional's error in the gap can weigh heavily on the responses.", "r²SCAN+rVV10": 1.9, "r²SCAN": 1.6, "LDA": 2.1, "HSE06": 2.0}], "agreement": {"margin": 0.15, "all methods": {"on_each_member's_sign": {"agree": 5, "disagree": 0}, "on_each_pair's_order": {"agree": 9, "disagree": 0, "too_close_to_tell": 1}}, "r²SCAN against r²SCAN+rVV10": {"on_each_member's_sign": {"agree": 5, "disagree": 0}, "on_each_pair's_order": {"agree": 9, "disagree": 0, "too_close_to_tell": 1}, "mean_difference": -0.34, "mean_absolute_difference_as_percent_of_the_mean_size": 14.5, "mean_absolute_difference_in_changes_between_members_as_percent_of_their_mean_size": 7.9}, "LDA against r²SCAN+rVV10": {"on_each_member's_sign": {"agree": 5, "disagree": 0}, "on_each_pair's_order": {"agree": 9, "disagree": 0, "too_close_to_tell": 1}, "mean_difference": 0.28, "mean_absolute_difference_as_percent_of_the_mean_size": 12.0, "mean_absolute_difference_in_changes_between_members_as_percent_of_their_mean_size": 13.2}, "HSE06 against r²SCAN+rVV10": {"on_each_member's_sign": {"agree": 5, "disagree": 0}, "on_each_pair's_order": {"agree": 9, "disagree": 0, "too_close_to_tell": 1}, "mean_difference": -0.06, "mean_absolute_difference_as_percent_of_the_mean_size": 4.3, "mean_absolute_difference_in_changes_between_members_as_percent_of_their_mean_size": 18.4}, "PBEsol against r²SCAN+rVV10": {"on_each_member's_sign": {"agree": 4, "disagree": 0}, "on_each_pair's_order": {"agree": 5, "disagree": 0, "too_close_to_tell": 1}, "mean_difference": 0.025, "mean_absolute_difference_as_percent_of_the_mean_size": 1.0, "mean_absolute_difference_in_changes_between_members_as_percent_of_their_mean_size": 6.3}}}, {"quantity": "the wurtzite phase's C33, in GPa", "methods_and_checks": ["DFT, for one domain at 0 K, from structures that the learned potential PET-MAD proposed. Each functional has its own relaxations. Against measurements, the stiffness of stress-free cells in r²SCAN+rVV10 had errors of −2 to +5% (5 values) in GaN."], "members": [{"member": "Ti", "r²SCAN+rVV10": 277.0, "r²SCAN": 273.0, "PBEsol": 261.0, "LDA": 279.0, "HSE06": 276.0}, {"member": "Zr", "r²SCAN+rVV10": 253.0, "r²SCAN": 250.0, "PBEsol": 239.0, "LDA": 255.0, "HSE06": 253.0}, {"member": "Hf", "r²SCAN+rVV10": 259.0, "r²SCAN": 255.0, "PBEsol": 244.0, "LDA": 261.0, "HSE06": 257.0}, {"member": "Ge", "note": "Its own record lists a doubt. In PBEsol the wurtzite phase's gap is under 0.6 eV, where a functional's error in the gap can weigh heavily on the responses.", "r²SCAN+rVV10": 298.0, "r²SCAN": 293.0, "PBEsol": 281.0, "LDA": 301.0, "HSE06": 299.0}, {"member": "Sn", "note": "Its own record lists a doubt. In r²SCAN+rVV10, r²SCAN and LDA the wurtzite phase's gap is under 0.6 eV, where a functional's error in the gap can weigh heavily on the responses.", "r²SCAN+rVV10": 278.0, "r²SCAN": 274.0, "LDA": 282.0, "HSE06": 278.0}], "agreement": {"margin": 1.5, "all methods": {"on_each_member's_sign": {"agree": 5, "disagree": 0}, "on_each_pair's_order": {"agree": 9, "disagree": 0, "too_close_to_tell": 1}}, "r²SCAN against r²SCAN+rVV10": {"on_each_member's_sign": {"agree": 5, "disagree": 0}, "on_each_pair's_order": {"agree": 9, "disagree": 0, "too_close_to_tell": 1}, "mean_difference": -4.0, "mean_absolute_difference_as_percent_of_the_mean_size": 1.5, "mean_absolute_difference_in_changes_between_members_as_percent_of_their_mean_size": 3.7}, "LDA against r²SCAN+rVV10": {"on_each_member's_sign": {"agree": 5, "disagree": 0}, "on_each_pair's_order": {"agree": 9, "disagree": 0, "too_close_to_tell": 1}, "mean_difference": 2.6, "mean_absolute_difference_as_percent_of_the_mean_size": 1.0, "mean_absolute_difference_in_changes_between_members_as_percent_of_their_mean_size": 4.6}, "HSE06 against r²SCAN+rVV10": {"on_each_member's_sign": {"agree": 5, "disagree": 0}, "on_each_pair's_order": {"agree": 9, "disagree": 0, "too_close_to_tell": 1}, "mean_difference": -0.4, "mean_absolute_difference_as_percent_of_the_mean_size": 0.3, "mean_absolute_difference_in_changes_between_members_as_percent_of_their_mean_size": 6.4}, "PBEsol against r²SCAN+rVV10": {"on_each_member's_sign": {"agree": 4, "disagree": 0}, "on_each_pair's_order": {"agree": 6, "disagree": 0}, "mean_difference": -15.5, "mean_absolute_difference_as_percent_of_the_mean_size": 5.7, "mean_absolute_difference_in_changes_between_members_as_percent_of_their_mean_size": 6.5}}}]}